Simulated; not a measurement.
{"material": "V₂C on diamond(110)", "family": "contacts to diamond", "design": {"semiconductor": "diamond", "face": "(110)", "contact": "V2C", "termination": null}, "name": "V₂C on diamond(110)", "semiconductor": "diamond", "semiconductor_face": "(110)", "contact": "V2C", "contact_structure": "relaxed from COD 1533881", "contact_space_group": "Pbcn", "spin": "none, so any magnetic order is left out", "terminating_element": null, "segregated_element": null, "method": "Periodic cells of alternating semiconductor and contact, each with two interfaces and its own orientation of the contact, which takes the strain. The learned potential PET-MAD chose each cell's endings and arrangement. Our DFT code then relaxed all but the semiconductor's middle in r²SCAN (PAW, 480 eV). A barrier joins r²SCAN's Fermi level to the bulk's HSE06 band edges through the electrostatic potential in that middle, with spin–orbit coupling in the valence edge. It and the interface energy are means of the cell's two interfaces. The interface energy is against the bulk semiconductor and the strained contact, whose strain energy is the learned potential's, at the chemical potentials given, which are in the middle of any range that is left free, and against the pure element for any added atoms. That with no reservoir has each cell at the potentials that favour it least, of those that the two crystals allow. A relaxation has settled once its forces are under 0.12 eV/Å and the next step promises under 0.03 eV, or once they are under 0.35 eV/Å and two steps have gained under 0.03 eV.", "check_against_measurements": {"summary": "This method failed its comparison with measurements on such contacts. Against published hole barriers of 38 contacts on bare or terminated diamond, it was 0.62 eV off (root mean square), and 0.31 eV too high on average. The difference between two contacts or terminations was 0.66 eV off, which ties with the 0.67 eV of predicting none. Compounds and interface energies are unchecked. That comparison came before terminated faces were made to keep their order, and a rerun of most of those cases was no better. The calculated gap is 5.30 eV, against a measured 5.47 (as quoted by Baumann and Nemanich, Journal of Applied Physics 83, 2072, 1998). So these values are this method's, and aren't known to be a real contact's.", "properties": {}}, "notes": ["with one cell, the barrier is that of the arrangement found, and another search could give a different one", "every interface is clean and at 0 K; the search lets the outer 3 to 4 Å of each crystal mix, which for a reactive metal can take up most or all of the contact, as that may be only 11 Å thick", "the search is short and can miss the lowest arrangement, and the barriers have no image lowering or band bending", "the k-mesh is shifted to leave out the zone's centre, so states at a band's very edge aren't sampled; a negative barrier means that the Fermi level lies in the band, and its size is rough", "VASP supplied the band edges' small steps from the k-mesh to the true extrema, and the spin–orbit shift"], "electron_barrier_eV": 4.13, "hole_barrier_eV": 1.17, "hse06_band_gap_eV": 5.3, "interface_energy_J_per_m2": 3.81, "interface_energy_with_no_reservoir_J_per_m2": 3.81, "values_are": "means over the cells", "cells_without_a_result": 0, "barrier_standard_error_eV": 0.14, "barrier_standard_error_is": "from the 0.14 eV by which such a contact's cells usually scatter", "chemical_potentials_against_the_elements_eV": {"C": 0.0, "V": -0.9}, "cells": [{"contact_face": "(110)", "contact_strains_percent": [0.7, -2.4], "area_angstrom2": 35.9, "formula": "C132V32", "electron_barrier_eV": 4.13, "hole_barrier_eV": 1.17, "interface_energy_J_per_m2": 3.81, "k_mesh": [6, 4, 1], "largest_force_eV_per_angstrom": 0.329, "relaxation_settled": true, "thickest_mixed_layer_angstrom": 0.0, "contact_atoms": 48, "contact_atoms_over_3.6_angstrom_from_the_semiconductors": 24, "structure_from_the_learned_potential": {"lattice_angstrom": [[5.035, 0.0, 0.0], [0.0, 7.121, 0.0], [-0.012, 2.768, 32.555]], "species": ["V", "V", "V", "V", "C", "C", "C", "C", "V", "V", "V", "V", "C", "C", "C", "C", "C", "C", "C", "C", "C", "C", "C", "C", "C", "C", "C", "C", "C", "C", "C", "C", "C", "C", "C", "C", "C", "C", "C", "C", "C", "C", "C", "C", "C", "C", "C", "C", "C", "C", "C", "C", "C", "C", "C", "C", "C", "C", "C", "C", "C", "C", "C", "C", "C", "C", "C", "C", "C", "C", "C", "C", "C", "C", "C", "C", "C", "C", "C", "C", "C", "C", "C", "C", "C", "C", "C", "C", "C", "C", "C", "C", "C", "C", "C", "C", "C", "C", "C", "C", "C", "C", "C", "C", "C", "C", "C", "C", "C", "C", "C", "C", "C", "C", "C", "C", "C", "C", "C", "C", "C", "C", "C", "C", "C", "C", "C", "C", "V", "V", "V", "V", "C", "C", "C", "C", "V", "V", "V", "V", "V", "V", "V", "V", "C", "C", "C", "C", "V", "V", "V", "V", "V", "V", "V", "V", "C", "C", "C", "C", "V", "V", "V", "V"], "cartesian_positions_angstrom": [[4.514, 0.302, -13.448], [3.046, 3.863, -13.45], [2.053, 6.484, -12.75], [0.471, 2.924, -12.745], [1.179, 1.115, -12.708], [1.345, 4.675, -12.707], [3.635, 7.023, -11.63], [3.917, 3.466, -11.63], [2.711, 1.739, -11.362], [4.85, 5.302, -11.36], [0.37, 0.735, -10.94], [2.154, 4.299, -10.938], [2.437, 6.87, -10.784], [0.078, 3.309, -10.783], [2.512, 6.199, -9.451], [0.004, 2.637, -9.452], [3.781, 5.362, -9.424], [3.77, 1.802, -9.421], [2.501, 2.654, -9.421], [0.013, 6.215, -9.421], [1.279, 1.786, -9.384], [1.235, 5.346, -9.381], [3.781, 4.445, -8.2], [3.77, 0.879, -8.199], [2.509, 7.128, -8.181], [2.516, 3.576, -8.181], [5.036, 3.565, -8.18], [-0.0, 0.012, -8.18], [1.263, 0.887, -8.163], [1.247, 4.446, -8.161], [2.52, 6.225, -6.929], [3.772, 1.78, -6.926], [3.775, 5.333, -6.919], [-0.005, 2.669, -6.923], [2.519, 2.673, -6.921], [5.026, 6.227, -6.921], [1.26, 1.784, -6.91], [1.254, 5.343, -6.906], [2.515, 7.127, -5.669], [3.78, 0.886, -5.67], [0.002, -0.003, -5.66], [2.517, 3.56, -5.656], [3.776, 4.446, -5.659], [1.256, 0.894, -5.658], [5.037, 3.562, -5.656], [1.259, 4.451, -5.654], [3.774, 1.773, -4.408], [2.517, 6.237, -4.409], [1.258, 1.78, -4.402], [2.519, 2.667, -4.399], [1.26, 5.345, -4.401], [-0.003, 6.23, -4.401], [3.772, 5.343, -4.403], [5.031, 2.665, -4.402], [0.0, 0.0, -3.147], [3.777, 4.451, -3.147], [0.0, 3.561, -3.147], [3.777, 0.89, -3.147], [2.518, 0.0, -3.147], [1.259, 4.451, -3.147], [2.518, 3.561, -3.147], [1.259, 0.89, -3.147], [1.259, 1.78, -1.888], [0.0, 6.231, -1.888], [1.259, 5.341, -1.888], [0.0, 2.67, -1.888], [3.777, 1.78, -1.888], [2.518, 6.231, -1.888], [3.777, 5.341, -1.888], [2.518, 2.67, -1.888], [2.518, 3.561, -0.629], [1.259, 0.89, -0.629], [2.518, 0.0, -0.629], [1.259, 4.451, -0.629], [0.0, 3.561, -0.629], [3.777, 0.89, -0.629], [0.0, 0.0, -0.629], [3.777, 4.451, -0.629], [3.777, 5.341, 0.629], [2.518, 2.67, 0.629], [3.777, 1.78, 0.629], [2.518, 6.231, 0.629], [1.259, 5.341, 0.629], [0.0, 2.67, 0.629], [1.259, 1.78, 0.629], [0.0, 6.231, 0.629], [0.0, 0.0, 1.888], [3.777, 4.451, 1.888], [0.0, 3.561, 1.888], [3.777, 0.89, 1.888], [2.518, 0.0, 1.888], [1.259, 4.451, 1.888], [2.518, 3.561, 1.888], [1.259, 0.89, 1.888], [1.259, 1.78, 3.147], [0.0, 6.231, 3.147], [1.259, 5.341, 3.147], [0.0, 2.67, 3.147], [3.777, 1.78, 3.147], [2.518, 6.231, 3.147], [3.777, 5.341, 3.147], [2.518, 2.67, 3.147], [3.78, 4.453, 4.399], [3.772, 0.893, 4.401], [5.036, 3.561, 4.403], [2.513, 0.001, 4.402], [2.517, 3.564, 4.411], [1.254, 4.453, 4.41], [1.258, 0.892, 4.408], [5.034, 0.002, 4.412], [3.786, 5.352, 5.652], [2.518, 6.22, 5.662], [3.765, 1.795, 5.655], [-0.0, 2.659, 5.662], [2.516, 2.67, 5.669], [5.033, 6.23, 5.669], [1.261, 1.788, 5.688], [1.253, 5.351, 5.688], [3.8, 4.447, 6.87], [3.752, 0.883, 6.87], [5.018, 3.575, 6.908], [1.266, 0.866, 6.91], [1.248, 4.426, 6.908], [2.53, 0.016, 6.908], [5.03, 0.037, 6.94], [2.523, 3.598, 6.942], [4.952, 6.483, 8.27], [2.594, 2.922, 8.27], [4.669, 1.934, 8.421], [2.886, 5.502, 8.424], [0.19, 4.494, 8.847], [2.327, 0.932, 8.85], [1.397, 2.765, 9.119], [1.114, 6.327, 9.12], [3.86, 1.554, 10.194], [3.693, 5.113, 10.194], [2.989, 3.304, 10.229], [4.563, 6.866, 10.235], [1.993, 5.926, 10.938], [0.523, 2.37, 10.94], [4.648, 4.705, 11.906], [2.9, 1.145, 11.905], [0.379, 0.14, 12.761], [2.133, 3.701, 12.762], [1.251, 5.469, 12.775], [1.261, 1.908, 12.776], [3.773, 0.79, 13.697], [3.774, 4.35, 13.698], [2.891, 6.119, 13.712], [4.657, 2.56, 13.712], [2.13, 1.533, 14.561], [0.383, 5.096, 14.562], [4.647, 0.342, 15.483], [2.896, 3.905, 15.483], [0.37, 2.88, 16.33], [2.137, 6.44, 16.33], [1.253, 1.087, 16.346], [1.253, 4.648, 16.348], [3.766, 3.53, 17.269], [3.776, 7.091, 17.268], [2.895, 1.738, 17.281], [4.647, 5.299, 17.283], [2.126, 4.291, 18.139], [0.382, 0.731, 18.138]]}, "structure_relaxed_in_r2scan": {"lattice_angstrom": [[5.035, 0.0, 0.0], [0.0, 7.121, 0.0], [-0.003, 2.69, 32.595]], "species": ["V", "V", "V", "V", "C", "C", "C", "C", "V", "V", "V", "V", "C", "C", "C", "C", "C", "C", "C", "C", "C", "C", "C", "C", "C", "C", "C", "C", "C", "C", "C", "C", "C", "C", "C", "C", "C", "C", "C", "C", "C", "C", "C", "C", "C", "C", "C", "C", "C", "C", "C", "C", "C", "C", "C", "C", "C", "C", "C", "C", "C", "C", "C", "C", "C", "C", "C", "C", "C", "C", "C", "C", "C", "C", "C", "C", "C", "C", "C", "C", "C", "C", "C", "C", "C", "C", "C", "C", "C", "C", "C", "C", "C", "C", "C", "C", "C", "C", "C", "C", "C", "C", "C", "C", "C", "C", "C", "C", "C", "C", "C", "C", "C", "C", "C", "C", "C", "C", "C", "C", "C", "C", "C", "C", "C", "C", "C", "C", "V", "V", "V", "V", "C", "C", "C", "C", "V", "V", "V", "V", "V", "V", "V", "V", "C", "C", "C", "C", "V", "V", "V", "V", "V", "V", "V", "V", "C", "C", "C", "C", "V", "V", "V", "V"], "cartesian_positions_angstrom": [[4.469, 0.308, -13.481], [3.092, 3.87, -13.482], [2.049, 6.518, -12.783], [0.477, 2.957, -12.783], [1.17, 1.148, -12.725], [1.356, 4.709, -12.724], [3.655, 7.042, -11.658], [3.905, 3.482, -11.659], [2.699, 1.73, -11.338], [4.863, 5.29, -11.334], [0.357, 0.762, -10.97], [2.169, 4.32, -10.969], [2.456, 6.825, -10.817], [0.068, 3.262, -10.818], [2.516, 6.205, -9.447], [0.009, 2.643, -9.447], [3.784, 5.362, -9.417], [3.776, 1.803, -9.418], [2.508, 2.655, -9.418], [0.015, 6.217, -9.418], [1.282, 1.785, -9.385], [1.242, 5.348, -9.385], [3.783, 4.439, -8.204], [3.775, 0.882, -8.202], [2.519, 7.127, -8.187], [2.518, 3.572, -8.183], [5.039, 3.565, -8.188], [0.004, 0.014, -8.184], [1.268, 0.881, -8.174], [1.255, 4.44, -8.177], [2.52, 6.229, -6.929], [3.777, 1.777, -6.924], [3.78, 5.342, -6.932], [0.0, 2.666, -6.933], [2.522, 2.666, -6.923], [5.034, 6.231, -6.922], [1.264, 1.779, -6.915], [1.256, 5.342, -6.921], [2.518, 7.114, -5.66], [3.777, 0.882, -5.667], [0.001, -0.004, -5.658], [2.519, 3.558, -5.662], [3.776, 4.446, -5.677], [1.26, 0.886, -5.663], [5.035, 3.556, -5.667], [1.259, 4.446, -5.67], [3.778, 1.778, -4.409], [2.52, 6.221, -4.402], [1.262, 1.776, -4.407], [2.519, 2.667, -4.403], [1.259, 5.333, -4.41], [0.0, 6.224, -4.401], [3.779, 5.331, -4.413], [5.038, 2.666, -4.406], [0.0, 0.0, -3.147], [3.777, 4.451, -3.147], [0.0, 3.561, -3.147], [3.777, 0.89, -3.147], [2.518, 0.0, -3.147], [1.259, 4.451, -3.147], [2.518, 3.561, -3.147], [1.259, 0.89, -3.147], [1.259, 1.78, -1.888], [0.0, 6.231, -1.888], [1.259, 5.341, -1.888], [0.0, 2.67, -1.888], [3.777, 1.78, -1.888], [2.518, 6.231, -1.888], [3.777, 5.341, -1.888], [2.518, 2.67, -1.888], [2.518, 3.561, -0.629], [1.259, 0.89, -0.629], [2.518, 0.0, -0.629], [1.259, 4.451, -0.629], [0.0, 3.561, -0.629], [3.777, 0.89, -0.629], [0.0, 0.0, -0.629], [3.777, 4.451, -0.629], [3.777, 5.341, 0.629], [2.518, 2.67, 0.629], [3.777, 1.78, 0.629], [2.518, 6.231, 0.629], [1.259, 5.341, 0.629], [0.0, 2.67, 0.629], [1.259, 1.78, 0.629], [0.0, 6.231, 0.629], [0.0, 0.0, 1.888], [3.777, 4.451, 1.888], [0.0, 3.561, 1.888], [3.777, 0.89, 1.888], [2.518, 0.0, 1.888], [1.259, 4.451, 1.888], [2.518, 3.561, 1.888], [1.259, 0.89, 1.888], [1.259, 1.78, 3.147], [0.0, 6.231, 3.147], [1.259, 5.341, 3.147], [0.0, 2.67, 3.147], [3.777, 1.78, 3.147], [2.518, 6.231, 3.147], [3.777, 5.341, 3.147], [2.518, 2.67, 3.147], [3.779, 4.454, 4.402], [3.772, 0.891, 4.401], [5.035, 3.562, 4.408], [2.514, 0.001, 4.408], [2.518, 3.565, 4.41], [1.256, 4.45, 4.408], [1.262, 0.895, 4.411], [5.038, 0.006, 4.41], [3.785, 5.354, 5.659], [2.518, 6.218, 5.67], [3.771, 1.791, 5.659], [-0.001, 2.659, 5.669], [2.52, 2.667, 5.668], [5.036, 6.231, 5.669], [1.265, 1.791, 5.688], [1.253, 5.349, 5.685], [3.799, 4.449, 6.868], [3.759, 0.886, 6.87], [5.025, 3.578, 6.902], [1.265, 0.871, 6.903], [1.258, 4.43, 6.902], [2.532, 0.017, 6.902], [5.033, 0.029, 6.931], [2.527, 3.588, 6.93], [4.972, 6.529, 8.301], [2.585, 2.969, 8.301], [4.684, 1.915, 8.454], [2.873, 5.474, 8.453], [0.181, 4.503, 8.822], [2.341, 0.943, 8.822], [1.386, 2.752, 9.142], [1.135, 6.312, 9.142], [3.871, 1.526, 10.208], [3.686, 5.086, 10.208], [2.992, 3.278, 10.267], [4.565, 6.838, 10.266], [1.949, 5.926, 10.965], [0.572, 2.365, 10.965], [4.647, 4.671, 11.907], [2.909, 1.11, 11.907], [0.37, 0.103, 12.787], [2.15, 3.664, 12.787], [1.266, 5.428, 12.802], [1.255, 1.868, 12.802], [3.772, 0.776, 13.71], [3.784, 4.336, 13.71], [2.896, 6.099, 13.764], [4.66, 2.538, 13.764], [2.13, 1.517, 14.585], [0.39, 5.077, 14.585], [4.648, 0.29, 15.494], [2.908, 3.85, 15.494], [0.378, 2.829, 16.314], [2.142, 6.39, 16.314], [1.254, 1.031, 16.369], [1.266, 4.592, 16.369], [3.783, 3.499, 17.277], [3.772, 7.06, 17.277], [2.888, 1.703, 17.292], [4.668, 5.264, 17.292], [2.129, 4.257, 18.172], [0.391, 0.696, 18.172]]}}], "run_times": ["structure search with the learned potential PET-MAD (164 atoms): 822 s on 16 vCPUs (AMD EPYC).", "r²SCAN relaxation in our DFT code (164 atoms): 427 s on 16 vCPUs (Intel Xeon).", "r²SCAN single point in our DFT code (164 atoms): 339 s on 16 vCPUs (AMD EPYC)."]}